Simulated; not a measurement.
{"formula": "ZrNi5", "space_group": "F-43m", "property": "relaxed structure and ground state", "method": {"name": "r²SCANh", "program": "dft", "in_general": "The crystal is relaxed with density functional theory in a plane-wave PAW code, using r²SCANh, a hybrid of r²SCAN with a tenth of exact exchange, with spin. DFT starts from a learned potential's guess (PET-MAD or PET-OMat) where that lies near the starting structure, and from the starting structure too where the guess goes far. A few collinear magnetic orders are tried wherever a moment survives, and the relaxation keeps the starting symmetry unless such an order lowers it. All this is at 0 K, for perfectly ordered crystals, without zero-point energy, spin–orbit coupling, a Hubbard U or long-range dispersion forces. Here r²SCAN relaxes each crystal first and searches its magnetic orders. r²SCANh then relaxes it again on a coarser k-mesh, and its energy is corrected to the usual mesh by the change that r²SCAN shows between the two. That leaves an error of about 2 meV per atom in an insulator, and up to 20 in a metal. Where both functionals give a crystal no moments and a gap of over 0.15 eV, and r²SCAN shows that the coarser mesh displaces its structure, that is corrected in the same way.", "caveats": ["Elemental Ni's magnetic order and energy are in doubt, since its d orbitals have several states. In our tests in HSE06, a ferromagnet of lower symmetry lay 0.05 eV per atom below the cubic one that was compared.", "In a magnetic alloy or element, r²SCANh has several states of the d orbitals, and one of lower symmetry may lie below this one. In our tests in HSE06 one did in four of eight such metals, by 0.04 to 0.21 eV per atom. Opposed spins can themselves lower the symmetry and reach such a state, so the difference between the two orders may be off by as much."]}, "notes": ["In a magnetic alloy or element, r²SCANh has several states of the d orbitals, and one of lower symmetry may lie below this one. In our tests in HSE06 one did in four of eight such metals, by 0.04 to 0.21 eV per atom. Opposed spins can themselves lower the symmetry and reach such a state, so the difference between the two orders may be off by as much.", "r²SCANh began from r²SCAN's result, and ran on a coarser k-mesh. Its energy is corrected to the usual mesh by the change that r²SCAN shows between the two, which in a metal leaves it uncertain by 5 to 20 meV per atom.", "Elemental Ni's magnetic order and energy are in doubt, since its d orbitals have several states. In our tests in HSE06, a ferromagnet of lower symmetry lay 0.05 eV per atom below the cubic one that was compared."], "values": {"volume_Å3_per_atom": 12.26, "density_g_per_cm3": 8.68, "formation_energy_eV_per_atom": -0.31, "band_gap_eV": 0.0, "magnetic_order": "ferromagnetic", "net_spin_moment_μB_per_formula_unit": 1.99, "largest_atomic_spin_moment_μB": 0.97}, "structure": {"cell": {"a": 6.651}, "sites": [["Zr", "4a", 0, 0, 0], ["Ni", "4c", 0.25, 0.25, 0.25], ["Ni", "16e", 0.6228, 0.6228, 0.6228]], "relaxed_in": "r²SCANh", "starting_structure": "a calculated one from the Materials Project", "before_relaxation": {"space_group": "F-43m", "cell": {"a": 6.648}, "sites": [["Zr", "4a", 0, 0, 0], ["Ni", "4c", 0.25, 0.25, 0.25], ["Ni", "16e", 0.6235, 0.6235, 0.6235]]}}, "notes_on_the_results": {"notes": ["Relaxed ZrNi₅: space group F-43m, 6 atoms in the primitive cell, 12.26 Å³ per atom, 8.68 g/cm³", "Neighbours: Zr has 16 Ni (12 at 2.76 and 4 at 2.88 Å). Ni1 has 12 Ni at 2.75 Å and 4 Zr at 2.88 Å. Ni2 has 9 Ni (3 at 2.31, 3 at 2.39 and 3 at 2.75 Å) and 3 Zr at 2.76 Å [icosahedron].", "Formation energy: −0.310 eV per atom, from ω-Zr (space group P6/mmm; r²SCANh puts this form 13 meV per atom lower than hcp Zr) and ferromagnetic fcc Ni (space group Fm-3m).", "Magnetism: ferromagnetic, with a net moment of 1.99 μB per formula unit (μ₀M = 0.315 T). The moments within atomic spheres, whose radii are about 0.4 of each atom's shortest bond and so grow with it, are Zr −0.20, Ni1 0.97, Ni2 0.45 μB. r²SCAN searched the magnetic orders from 11 collinear starts, and its best with opposed spins was then relaxed in r²SCANh too. In r²SCANh that lies 121 meV per magnetic atom above parallel spins, give or take 120 on these k-meshes. In r²SCAN itself, the best order with opposed spins lies 66 meV per magnetic atom above parallel spins.", "r²SCAN had relaxed the crystal to 12.24 Å³ per atom.", "Band gap (r²SCANh): none, so it is a metal."]}, "run_times": {"this_calculation": ["r²SCAN single point, 16 runs: from 4 s (6 atoms, 432 k-points, light settings) to 34 s (12 atoms, 216 k-points, spin-polarised, light settings) on 4 vCPUs (Intel Xeon), summing to 4.4 min.", "r²SCAN single point, 6 runs (12 atoms, spin-polarised): from 13 s (216 k-points, light settings) to 28 s (864 k-points) on 16 vCPUs, summing to 1.9 min.", "r²SCAN relaxation (6 atoms, 8×8×8 k-mesh, spin-polarised, 4 steps): 17 s on 4 vCPUs (Intel Xeon).", "r²SCAN relaxation, 2 runs (12 atoms, 256 k-points, spin-polarised, 4 steps): 18 to 55 s each on 16 vCPUs (Intel Xeon).", "r²SCAN single point, 3 runs (6 atoms, 432 k-points, spin-polarised, light settings): 39 to 84 s each on 4 vCPUs (Intel Xeon), summing to 3.3 min.", "r²SCANh single point, 4 runs (spin-polarised): from 67 s (6 atoms, 6×6×6 k-mesh) to 8.3 min (12 atoms, 108 k-points) on 16 vCPUs, summing to 16 min.", "r²SCANh relaxation, 2 runs (spin-polarised, 5 steps): 3.4 min (6 atoms, 6×6×6 k-mesh) and 17 min (12 atoms, 108 k-points) on 16 vCPUs.", "Together these used 11 vCPU-hours."]}}